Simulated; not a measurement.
{"formula": "Ni3Ga", "space_group": "Pm-3m", "property": "surface energy and work function", "of": {"face": "(1 1 0)", "terminations": ["NiGa, with 2 Ni at 1.25 Å beneath it as cut", "2 Ni, with NiGa at 1.25 Å beneath it as cut"]}, "method": {"name": "r²SCAN on a slab", "program": "dft", "known_error": "In our r²SCAN tests on four faces of Fe and Ni, work functions were 0.25 to 1.0 eV too low, and Fe's mean surface energy matched measurement; other magnets' are untested."}, "notes": ["The slab was started in the crystal's magnetic order, and no other was tried at the face.", "The surface stress is rough: in our test on one face of a metal, it went from 0.8 to 1.9 N/m with the mesh and the thickness.", "The moments are sizes, for each element's outermost atoms, however deep those lie. Each is within a sphere whose radius is about 0.4 of its atom's shortest bond, so a change in that bond at the face changes the value by that alone.", "The cut breaks 33.9 Ni–Ga (2.50 Å) and 33.9 Ni–Ni (2.50 Å) bonds per nm², for the two new faces together.", "The slab's two sides differ, so its energy and stress are their means, and any pair of numbers is in the order of the terminations.", "The slab is bare and stoichiometric. A learned potential (PET-OMat) chose its cut and starting positions, from which r²SCAN relaxed it, with its middle held. A reconstruction may have been missed, and no other thickness was tried.", "The remaining notes are on the crystal's structure and ground state.", "r²SCAN can give a metal moments that are too large, or that the real one lacks, and can choose the wrong order."], "values": {"mean_surface_energy_J_per_m2": 2.23, "work_function_eV": [4.44, 4.29], "mean_tensile_surface_stress_averaged_over_directions_N_per_m": 1.7, "outer_atoms_move_out_from_slab_middle_A": [{"Ga": -0.06, "Ni": -0.08}, {"Ni": -0.13}], "moment_within_spheres_of_topmost_atoms_μB": [{"Ni": 0.6}, {"Ni": 0.57}], "their_moment_within_spheres_in_the_crystal_μB": [{"Ni": 0.38}, {"Ni": 0.38}]}, "structure": {"cell": {"a": 3.539}, "sites": [["Ni", "3c", 0, 0.5, 0.5], ["Ga", "1a", 0, 0, 0]], "relaxed_in": "r²SCAN", "starting_structure": "a calculated one from the Materials Project", "slab": {"atoms": 20, "thickness_A": 12.5, "surface_cell": {"a": 3.54, "b": 5.01, "gamma": 90.0}}}, "ground_state": {"method": "r²SCAN", "program": "dft", "energy_above_hull_meV_per_atom": 0, "magnetic_order": "ferromagnetic"}, "notes_on_the_results": {"notes": ["Another cut of this face gives 2.16 J/m².", "Another cut of this face gives 2.22 J/m²."]}, "run_times": {"this_property": ["The learned potential PET-OMat, first guess at the structure, which DFT may not use (4 atoms): 10 s on 4 vCPUs (AMD EPYC).", "The learned potential PET-OMat, screening and relaxations of candidate slabs, 3 runs (at most 96 atoms): from 21 s (1 face) to 88 s (8 faces) on 16 vCPUs (AMD EPYC), summing to 2.5 min.", "r²SCAN relaxation in a fixed cell, 3 runs (spin-polarised, cell with vacuum, 4 steps): from 15 s (20 atoms, 64 k-points) to 77 s (40 atoms, 48 k-points) on 16 vCPUs, summing to 1.8 min.", "r²SCAN single point, 5 runs (spin-polarised): from 21 s (4 atoms, 4,864 k-points) to 1.9 min (8 atoms, 2,288 k-points) on 4 vCPUs, summing to 4.8 min.", "r²SCAN single point (40 atoms, 88 k-points, spin-polarised, cell with vacuum): 2.0 min on 16 vCPUs (AMD EPYC).", "r²SCAN relaxation in a fixed cell, 2 runs (spin-polarised, cell with vacuum, 4 steps): 59 s (20 atoms, 88 k-points) and 81 s (40 atoms, 48 k-points) on 16 vCPUs (AMD EPYC).", "r²SCAN single point, 2 runs (spin-polarised, cell with vacuum): 65 s (20 atoms, 176 k-points) and 93 s (40 atoms, 88 k-points) on 16 vCPUs (AMD EPYC).", "r²SCAN single point (4 atoms, 4,576 k-points, spin-polarised): 75 s on 4 vCPUs (AMD EPYC).", "Together these used 3.4 vCPU-hours.", "These runs were for 5 cuts of its faces together."]}}